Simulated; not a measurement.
{"formula": "Al2Te5", "space_group": "Cmc2_1", "property": "relaxed structure and formation energy", "method": {"name": "r²SCAN+rVV10", "program": "dft", "known_error": "On layered crystals in our tests, it missed measured formation enthalpies by 0.08 eV per atom and volumes by 1.9% on average. Its competing phases and elements may have used any of our builds. Put on one zero, their energies agreed within 0.13 meV per atom in nine of ten, but about one magnetic run in fifty ended in another state."}, "notes": ["A learned potential took the relaxation's first steps, and DFT finished it. No distortion of lower symmetry was looked for, except any that an order of spins or orbitals brings, so the crystal may be unstable against one.", "The values with spin–orbit coupling rest on a further run, with no atom moved. All the others leave it out.", "The hull is built from a list of measured and predicted phases of these elements, in the same method. Most of those were relaxed by a learned potential and then loosely by DFT, which in a few left the potential's cell as it was.", "A label such as Al1 counts that element's sites, in the structure's order.", "The formation energy is relative to fcc Al and trigonal Te.", "The gap in r²SCAN+rVV10 is typically 20 to 30% too narrow, by our tests.", "With spin–orbit coupling a gap in r²SCAN+rVV10 is usually too narrow, so it needn't be nearer the real one than the gap without."], "structure": {"cell": {"a": 4.163, "b": 16.017, "c": 13.818}, "sites": [["Al", "4a", 0, 0.002, 0], ["Al", "4a", 0, 0.3867, 0.3529], ["Te", "4a", 0, 0.0153, 0.8073], ["Te", "4a", 0, 0.146, 0.5717], ["Te", "4a", 0, 0.2406, 0.2747], ["Te", "4a", 0, 0.307, 0.9225], ["Te", "4a", 0, 0.4003, 0.5465]], "relaxed_in": "r²SCAN+rVV10", "before_relaxation": {"source": "a guess, made by putting other elements into another crystal's structure, and relaxing or resizing it with learned potentials", "space_group": "Cmc2_1", "cell": {"a": 4.144, "b": 16.167, "c": 14.41}, "sites": [["Al", "4a", 0, 0.0032, 0], ["Al", "4a", 0, 0.3856, 0.3611], ["Te", "4a", 0, 0.0167, 0.8158], ["Te", "4a", 0, 0.1414, 0.5738], ["Te", "4a", 0, 0.2403, 0.2878], ["Te", "4a", 0, 0.3087, 0.9307], ["Te", "4a", 0, 0.4003, 0.5463]]}}, "values": {"formation_energy_eV_per_atom": -0.382, "energy_above_hull_meV_per_atom": 0, "cohesive_energy_eV_per_atom": 3.24, "band_gap_eV": 1.33, "gap_is_direct": false, "least_direct_gap_eV": 1.45, "density_g_per_cm3": 4.99, "volume_Å3_per_atom": 32.9, "magnetic_order": "none", "formation_energy_with_spin_orbit_eV_per_atom": -0.373, "band_gap_with_spin_orbit_eV": 1.12, "least_direct_gap_with_spin_orbit_eV": 1.21, "dimensions_of_bonding": 2, "is_polar": true, "nearest_neighbours_Å": {"Al–Te": 2.57, "Te–Te": 3.01}, "neighbours": {"Al1 and Al2": "4 Te at 2.57 to 2.68 Å [AlTe₄ tetrahedron, angles 101 to 119°]", "Te1 and Te5": "3 Al at 2.67 to 2.68 Å", "Te2 and Te3": "1 Al at 2.57 to 2.58 Å and 2 Te at 3.01 to 3.02 Å", "Te4": "4 Te (2 at 3.01 and 2 at 3.02 Å)"}, "shortest_distances_of_other_pairs_Å": {"Al–Al": 3.41}, "lowest_mixture_of_other_formulas": [{"formula": "Al2Te3", "space_group": "P2_1/c", "share_of_atoms": 0.714, "formation_energy_eV_per_atom": -0.526, "structure_is_from": "the Materials Project"}, {"formula": "Te", "share_of_atoms": 0.286}], "energy_above_that_mixture_meV_per_atom": -6}, "notes_on_the_results": {"notes": ["Through its 4 Te, each Al shares edges with 2 Al, and corners with 2 Al (Al–Te–Al 102°).", "The strongest bonds, judged by their lengths, form layers, and the shortest contact between those is Te–Te at 3.87 Å.", "Another structure of this formula, one from the Materials Project in space group C2/m, lies 2 meV per atom below the crystal, which counts as a tie, and its volume is about 2% smaller.", "No moments survive from a start with parallel spins.", "The band gap is indirect, from a point near k = (0.19, 0, 0.09) to a point near k = (0, 0, 0.27). At their nearest, the two edges' k-points lie 0.30 Å⁻¹ apart. The least direct gap lies at a point near k = (0, 0.83, 0). Here k is in the reciprocal axes of the conventional cell."]}, "run_times": {"relaxation_and_ground_state": ["The learned potential PET-MAD, first guess at the structure, which DFT may not use (14 atoms): 13 s on 4 vCPUs (AMD EPYC).", "r²SCAN+rVV10 single point, 2 runs (14 atoms): 16 s (20 k-points) and 31 s (24 k-points, spin-polarised) on 4 vCPUs (AMD EPYC).", "r²SCAN+rVV10 relaxation, 2 runs (14 atoms): 18 s (24 k-points, 8 steps) and 22 s (96 k-points, 5 steps) on 16 vCPUs (AMD EPYC).", "r²SCAN+rVV10 single point with band energies, 3 runs (14 atoms, 24 k-points): from 17 s (bands at 52 k-points) to 27 s (bands at 74 k-points) on 16 vCPUs (AMD EPYC), summing to 65 s.", "r²SCAN+rVV10+SOC single point with band energies, 2 runs (14 atoms, 20 k-points): 20 s (with a search for the band edges over many further k-points) and 28 s (bands at 14 k-points) on 16 vCPUs (AMD EPYC).", "Together these used 45 vCPU-minutes."]}}